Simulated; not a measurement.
{"formula": "AuSb2Se", "space_group": "C2/m", "property": "orbital make-up of the electronic states", "method": {"name": "r²SCAN, with Löwdin's projections of the states", "program": "our DFT code", "known_error": "In our tests on 61 crystals, our DFT code and VASP agreed within 0.05 eV on a centre and 1 point on a share nine times in ten, but another choice of orbitals often changes a share by 10 to 60% of itself, and typically moves a centre by 0.1 eV, or by 0.3 for an early metal's d and 0.7 for a metal's p."}, "notes": ["Our DFT code projects the states on free atoms' orbitals, made orthogonal by Löwdin's method, and our own script averages over energy, so counts and shares are approximate.", "A shell's centre is the mean energy of the middle 80% of its filled states, over all its element's atoms, and its marks are the means around their 10% and 90% points. Its count includes its share of the bonds, so a formally empty shell has one too.", "Energies are from the Fermi level, and states are counted down to −12 eV, or −17 for Sb 5s, Sb 5p and Se 4p. A shell may have gaps between its marks, so its centre is a mean and needn't be a level. Weight in a distant band can pull a mark far out, and the centre too.", "Densities of states are of both spins, and are converged to about 5%, except beside narrow peaks and in dips. Those at the Fermi level are averaged over about 0.1 eV, so beside a steep edge they take in its tail.", "The rest of the states lies in shells that aren't named, such as most elements' outer s, or in no orbital, as between the atoms. Most metals' empty p shells aren't projected on, so their neighbours' counts and shares take in part of that weight.", "These states are calculated without spin–orbit coupling, which would split Au 5d, Sb 5p and Se 4p."], "structure": {"cell": {"a": 6.962, "b": 4, "c": 7.36, "beta": 107.78}, "sites": [["Au", "2a", 0, 0, 0], ["Sb", "4i", 0.2593, 0, 0.7737], ["Se", "2d", 0, 0.5, 0.5]], "relaxed_in": "r²SCAN", "starting_structure": "a calculated one from the Alexandria database"}, "values": {"filled_shells": {"Au 5d": {"electrons_per_atom": 9.6, "centre_eV": -5.26, "lower_mark_eV": -6.3, "upper_mark_eV": -3.8}, "Sb 5s": {"electrons_per_atom": 1.9, "centre_eV": -9.16, "lower_mark_eV": -11.3, "upper_mark_eV": -2.9}, "Sb 5p": {"electrons_per_atom": 3.1, "centre_eV": -3.51, "lower_mark_eV": -7.5, "upper_mark_eV": -0.5}, "Se 4p": {"electrons_per_atom": 4.3, "centre_eV": -3.47, "lower_mark_eV": -7.0, "upper_mark_eV": -1.2}}, "states_at_the_fermi_level_per_eV_per_atom": 0.5, "mean_states_per_eV_per_atom_in_ranges_from_the_fermi_level": {"−1.5 to 0 eV": 0.45, "−0.3 to 0 eV": 0.49, "0 to 0.3 eV": 0.5, "0 to 1.5 eV": 0.47}, "shares_at_the_fermi_level_percent": {"Sb 5p": 61, "Se 4p": 21, "Au 5d": 5, "Sb 5s": 4, "the rest": 9}, "states_at_the_fermi_level_per_eV_per_atom_of_its_element": {"Au 5d": 0.096, "Sb 5s": 0.038, "Sb 5p": 0.61, "Se 4p": 0.43}}, "ground_state": {"method": "r²SCAN", "program": "our DFT code", "energy_above_hull_meV_per_atom": 110, "magnetic_order": "none"}, "notes_on_the_results": {"notes": ["Within 1.5 eV of the Fermi level the density of states, per eV and atom and averaged over about 0.1 eV, is highest (0.59) at +0.55 eV. Within 1.5 eV of the Fermi level it is lowest (0.22) at the upper end of that range.", "The remaining notes are on the crystal's structure and ground state.", "The crystal's structure is within 0.1 Å of space group R-3m."]}, "run_times": {"this_property": ["Our DFT code, r²SCAN single point with density of states (4 atoms, 605 k-points, 4,000-point k-mesh for the density of states): 11 s on 16 vCPUs (AMD EPYC)."]}}